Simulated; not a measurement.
{"formula": "Cr2RuPt9", "space_group": "P4/mmm", "property": "plasma frequency and Fermi velocity", "method": {"name": "r²SCAN", "program": "The DFT code and BoltzTraP2 26.3.1", "known_error": "In our tests on 28 metals, its plasma frequencies missed the measured ones by 13% in the median and were mostly too high, most of all in the magnets Fe and FeSn, at 1.7 and 2.6 times the measured."}, "notes": ["BoltzTraP2 interpolated the bands from 5100 irreducible k-points. The sums over the Fermi surface are at 300 K, without spin–orbit coupling. The plasma frequency is Drude's, unscreened. All electrons are taken to have one mean free path λ, which isn't calculated. Correlations that make electrons heavier are left out.", "These are the figures of the magnetic order that is given, and can change much with that order.", "The remaining notes are on the crystal's structure and ground state.", "r²SCAN puts the magnetic metals Cr, Fe and Co too low in energy beside many of their compounds, so one that has been made can seem unstable, most of all where that element is among its competing phases.", "The magnetic orders were compared without spin–orbit coupling, which is strong on Ru, and can change which is lowest.", "r²SCAN can give a metal moments that are too large, or that the real one lacks, and can choose the wrong order."], "structure": {"cell": {"a": 3.907, "c": 11.742}, "sites": [["Cr", "2g", 0, 0, 0.3357], ["Ru", "1a", 0, 0, 0], ["Pt", "1c", 0.5, 0.5, 0], ["Pt", "2e", 0, 0.5, 0.5], ["Pt", "2h", 0.5, 0.5, 0.3335], ["Pt", "4i", 0, 0.5, 0.1679]], "relaxed_in": "r²SCAN", "starting_structure": "a calculated one from the Alexandria database"}, "values": {"plasma_frequency_eV": 4.34, "rms_fermi_velocity_1e5_m_per_s": 2.95, "resistivity_times_mean_free_path_1e-16_ohm_m2": 9.0, "lowest_plasma_frequency_eV": 3.49, "highest_plasma_frequency_eV": 4.7, "resistivity_times_mean_free_path_along_best_axis_1e-16_ohm_m2": 7.9, "resistivity_times_mean_free_path_along_worst_axis_1e-16_ohm_m2": 12.5, "spin_polarisation_of_current_percent": 11}, "ground_state": {"method": "r²SCAN", "program": "dft", "energy_above_hull_meV_per_atom": 35, "magnetic_order": "ferrimagnetic"}, "notes_on_the_results": {"notes": ["The plasma frequency is 4.70 eV in the ab plane and 3.49 along c, with a root mean square of 4.34.", "The resistivity times λ is 7.90 × 10⁻¹⁶ Ω m² in the ab plane and 12.5 along c, with a harmonic mean of 9.00.", "The mean plasma frequency is 3.22 eV for the majority spin and 2.90 eV for the minority spin, which add in squares. In these sums the two spins have 0.88 and 0.35 states per eV and atom, with root-mean-square velocities of 2.60 and 3.71 × 10⁵ m/s. With one relaxation time, the current's spin polarisation is 11%, in favour of the majority spin."]}, "run_times": {"this_property": ["r²SCAN single point with band energies, 28 runs (12 atoms, 486 k-points, spin-polarised): from 22 s (bands at 56 k-points) to 2.9 min (bands at 392 k-points) on 16 vCPUs, summing to 32 min.", "BoltzTraP2, band interpolation and Boltzmann transport, 5 runs (12 atoms): from 6 s (24 bands, 56 irreducible k-points) to 31 s (25 bands, 1,836 irreducible k-points) on 4 vCPUs (AMD EPYC), summing to 68 s.", "BoltzTraP2, band interpolation and Boltzmann transport (12 atoms, 25 bands, 5,100 irreducible k-points): 2.3 min on 32 vCPUs (AMD EPYC).", "Together these used 9.9 vCPU-hours."]}}